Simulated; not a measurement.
{"formula": "Ir5BeGa4", "space_group": "P4/mmm", "property": "relaxed structure and formation energy", "method": {"name": "r²SCAN", "program": "our DFT code", "known_error": "On alloys and other crystals with few anions or none in our tests, it missed measured formation enthalpies by 0.05 eV per atom and volumes by 1.5% on average. Its competing phases and elements may have used any of our builds. Put on one zero, their energies agreed within 0.13 meV per atom in nine of ten, but about one magnetic run in fifty ended in another state."}, "notes": ["A learned potential took the relaxation's first steps, and DFT finished it. No distortion of lower symmetry was looked for, except any that an order of spins or orbitals brings, so the crystal may be unstable against one.", "The values with spin–orbit coupling rest on a further run, with no atom moved. All the others leave it out. In our tests on six compounds, our DFT code and VASP differed by 0.01 eV per atom on average in the coupling's effect on the formation energy.", "The hull is built from a list of measured and predicted phases of these elements, in the same method. Most of those were relaxed by a learned potential and then loosely by DFT, which in a few left the potential's cell as it was.", "In our tests the cohesive energies of 22 transition metals missed by 0.4 eV per atom on average, and a compound carries its elements' errors in proportion.", "The states at the Fermi level are averaged over about 0.1 eV.", "A label such as Ir1 counts that element's sites, in the structure's order.", "The formation energy is relative to fcc Ir, hcp Be and α-Ga.", "Our list of phases has no other structure of this formula, so none was compared."], "values": {"formation_energy_eV_per_atom": -0.484, "energy_above_hull_meV_per_atom": 2, "cohesive_energy_eV_per_atom": 5.56, "band_gap_eV": 0.0, "states_at_fermi_level_per_eV_per_atom": 0.15, "unenhanced_sommerfeld_coefficient_mJ_per_K2_per_mol_of_atoms": 0.35, "density_g_per_cm3": 15.66, "volume_Å3_per_atom": 13.24, "magnetic_order": "none", "formation_energy_with_spin_orbit_eV_per_atom": -0.458, "band_gap_with_spin_orbit_eV": 0.0, "states_at_fermi_level_with_spin_orbit_per_eV_per_atom": 0.14, "dimensions_of_bonding": 3, "is_polar": false, "nearest_neighbours_Å": {"Ir–Be": 2.51, "Ir–Ga": 2.56}, "neighbours": {"Ir1": "8 Ga at 2.61 Å and 6 Ir (4 at 2.98 and 2 at 3.06 Å)", "Ir2": "8 Ga (4 at 2.59 and 4 at 2.64 Å) and 6 Ir (4 at 2.98, 1 at 3.04 and 1 at 3.06 Å)", "Ir3": "4 Be at 2.51 Å, 4 Ga at 2.56 Å and 6 Ir (1 at 2.73, 4 at 2.98 and 1 at 3.04 Å)", "Be": "8 Ir at 2.51 Å and 2 Ga at 2.82 Å", "Ga1": "8 Ir (4 at 2.59 and 4 at 2.61 Å) and 4 Ga at 2.98 Å", "Ga2": "8 Ir (4 at 2.56 and 4 at 2.64 Å), 1 Be at 2.82 Å and 4 Ga at 2.98 Å"}, "shortest_distances_of_other_pairs_Å": {"Be–Be": 2.98}, "lowest_mixture_of_other_formulas": [{"formula": "Ir6BeGa5", "space_group": "Cmmm", "share_of_atoms": 0.6, "formation_energy_eV_per_atom": -0.48, "structure_is_by_analogy": true}, {"formula": "Ir4BeGa3", "space_group": "P4/mmm", "share_of_atoms": 0.4, "formation_energy_eV_per_atom": -0.497, "structure_is_from": "Alexandria"}], "energy_above_that_mixture_meV_per_atom": 2}, "structure": {"cell": {"a": 2.979, "c": 14.926}, "sites": [["Ir", "1a", 0, 0, 0], ["Ir", "2g", 0, 0, 0.2047], ["Ir", "2g", 0, 0, 0.4087], ["Be", "1d", 0.5, 0.5, 0.5], ["Ga", "2h", 0.5, 0.5, 0.1034], ["Ga", "2h", 0.5, 0.5, 0.311]], "relaxed_in": "r²SCAN", "before_relaxation": {"source": "a calculated one from the Alexandria database", "space_group": "P4/mmm", "cell": {"a": 2.998, "c": 15.184}, "sites": [["Ir", "1a", 0, 0, 0], ["Ir", "2g", 0, 0, 0.2067], ["Ir", "2g", 0, 0, 0.41], ["Be", "1d", 0.5, 0.5, 0.5], ["Ga", "2h", 0.5, 0.5, 0.1039], ["Ga", "2h", 0.5, 0.5, 0.3123]]}}, "notes_on_the_results": {"notes": ["The relaxed crystal is itself among the listed phases, one from Alexandria.", "No lower state came from starting with parallel spins."]}, "run_times": {"relaxation_and_ground_state": ["The learned potential PET-MAD, first guess at the structure, which DFT may not use (10 atoms): 17 s on 4 vCPUs (AMD EPYC).", "Our DFT code, r²SCAN single point, 5 runs (10 atoms): from 8 s (64 k-points, spin-polarised) to 23 s (676 k-points) on 4 vCPUs (Intel Xeon), summing to 69 s.", "Our DFT code, r²SCAN relaxation, 2 runs (10 atoms): 10 s (324 k-points, 5 steps) and 26 s (676 k-points, 4 steps) on 16 vCPUs (Intel Xeon).", "Our DFT code, r²SCAN single point with band energies (10 atoms, 507 k-points, bands at 169 k-points): 11 s on 16 vCPUs (Intel Xeon).", "Our DFT code, r²SCAN single point with density of states (10 atoms, 162 k-points, 1,296-point k-mesh for the density of states): 18 s on 4 vCPUs (Intel Xeon).", "Our DFT code, r²SCAN+SOC single point with density of states (10 atoms, 162 k-points, 1,296-point k-mesh for the density of states): 24 s on 16 vCPUs (Intel Xeon).", "Together these used 26 vCPU-minutes."]}}